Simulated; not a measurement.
{"formula": "CeB4", "space_group": "P4/mbm", "property": "electric field gradients and quadrupole couplings", "method": {"name": "r²SCAN", "program": "dft", "known_error": "In our tests on 74 crystals, none a known magnet or with a U, 83 quadrupole couplings lay typically 10% from the measured ones, but small ones can be far off, and in four salts with nearly degenerate d orbitals Fe's Mössbauer splittings were mostly 1.6 to 3 times too large."}, "notes": ["The gradients are for atoms at rest. Vzz is the tensor's principal value of largest size. A coupling is the size of eQVzz/h, for the isotope's tabulated quadrupole moment Q (Stone, IAEA, INDC(NDS)-0833, 2021). A site's number counts its element's sites in the structure's order.", "Spin–orbit coupling is left out, which can move the gradients at and beside Ce. In our tests it moved some heavy elements' by next to nothing, and Bi's in Bi₂Se₃ by over half.", "The gradients are those of the magnetic state, whose order, uneven filling of the orbitals or slight distortion can give a site a gradient or an asymmetry that the structure's symmetry forbids. Where it makes a site's atoms differ, the largest is given. An NQR line leaves out the hyperfine field of that order, which would split it.", "The remaining notes are on the crystal's structure and ground state.", "r²SCAN leaves the 4f electron of trivalent Ce at the Fermi level, which can make an insulator a metal. A partly filled 4f shell has several states in r²SCAN, and a calculation can end in one that is up to 0.1 eV per atom above the lowest."], "caution": "The crystal's structure or ground state is in some doubt; see the notes after the results.", "values": {"sites": {"Ce": {"Vzz_1e21_V_per_m2": null}, "B1": {"Vzz_1e21_V_per_m2": -0.66, "asymmetry": 0.0, "Vzz_axis": "along c (towards a neighbouring B)", "isotope": "11B", "quadrupole_coupling_size_MHz": 0.651, "highest_NQR_line_MHz": 0.325}, "B2": {"Vzz_1e21_V_per_m2": 0.99, "asymmetry": 0.09, "Vzz_axis": "along c", "isotope": "11B", "quadrupole_coupling_size_MHz": 0.976, "highest_NQR_line_MHz": 0.489}, "B3": {"Vzz_1e21_V_per_m2": -0.67, "asymmetry": 0.66, "Vzz_axis": "at right angles to c (towards a neighbouring B)", "isotope": "11B", "quadrupole_coupling_size_MHz": 0.656, "highest_NQR_line_MHz": 0.351}}}, "structure": {"cell": {"a": 7.178, "c": 4.076}, "sites": [["Ce", "4g", 0.1866, 0.6866, 0], ["B", "4e", 0, 0, 0.2021], ["B", "4h", 0.4116, 0.9116, 0.5], ["B", "8j", 0.0386, 0.1756, 0.5]], "relaxed_in": "r²SCAN", "starting_structure": "a measured one from the Crystallography Open Database"}, "ground_state": {"method": "r²SCAN", "program": "dft", "energy_above_hull_meV_per_atom": 0, "magnetic_order": "ferromagnetic", "kind_of_order_is_decided_in_this_method": false}, "notes_on_the_results": {"notes": ["In 10²¹ V/m², Vzz comes out as +9.57 (asymmetry 0.70) at Ce. That isn't given as a value, since the f shell may be partly filled, and this calculation can't be relied on for which of its orbitals are filled.", "By Löwdin's projections, B1's p orbital along the axis of Vzz holds 0.87 electrons, and the two across it 0.80 each on average; B2's p orbital along the axis of Vzz holds 0.80 electrons, and the two across it 0.87 each on average; B3's p orbital along the axis of Vzz holds 0.87 electrons, and the two across it 0.78 each on average. These counts move charge from anions to cations, so they compare only between sites with like neighbours, and to about 0.03 electron. In our tests an imbalance of under 0.2 electron followed the gradient poorly.", "The remaining notes are on the crystal's structure and ground state.", "The magnetic order is undecided, since the lowest states are too close to rank with confidence. DFT often gives a metal weak moments that the real one lacks, so this one's may not be real."]}, "run_times": {"this_property": ["r²SCAN single point with electric field gradients, 2 runs (20 atoms, spin-polarised): 27 s (400 k-points) and 73 s (882 k-points) on 16 vCPUs (AMD EPYC).", "r²SCAN single point (20 atoms, 400 k-points, spin-polarised): 39 s on 16 vCPUs (AMD EPYC).", "Together these used 37 vCPU-minutes."]}}